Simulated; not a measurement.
{"formula": "Ti5Mn4Pd", "space_group": "P4/mmm", "property": "relaxed structure and formation energy", "method": {"name": "r²SCAN", "program": "dft", "known_error": "On magnetic metals in our tests, it missed measured formation enthalpies by 0.08 eV per atom and volumes by 2% on average. Its competing phases and elements may have used one too. Put on one zero, their energies agreed within 0.13 meV per atom in nine of ten, but about one magnetic run in fifty ended in another state."}, "notes": ["A learned potential took the relaxation's first steps, and DFT finished it. No distortion of lower symmetry was looked for, except any that an order of spins or orbitals brings, so the crystal may be unstable against one.", "The hull is built from a list of measured and predicted phases of these elements, in the same method. Most of those were relaxed by a learned potential and then loosely by DFT, which in a few left the potential's cell as it was.", "In our tests the cohesive energies of 22 transition metals missed by 0.4 eV per atom on average, and a compound carries its elements' errors in proportion.", "The states at the Fermi level are averaged over about 0.1 eV.", "A label such as Ti1 counts that element's sites, in the structure's order.", "Our list of phases has no other structure of this formula, so none was compared.", "r²SCAN can give a metal moments that are too large, or that the real one lacks, and can choose the wrong order."], "caution": "Some of these results are doubtful; see the notes after them.", "structure": {"cell": {"a": 3.016, "c": 15.242}, "sites": [["Ti", "1a", 0, 0, 0], ["Ti", "2g", 0, 0, 0.2014], ["Ti", "2g", 0, 0, 0.3876], ["Mn", "2h", 0.5, 0.5, 0.0983], ["Mn", "2h", 0.5, 0.5, 0.2996], ["Pd", "1d", 0.5, 0.5, 0.5]], "relaxed_in": "r²SCAN", "before_relaxation": {"source": "a calculated one from the Open Quantum Materials Database", "space_group": "P4/mmm", "cell": {"a": 2.997, "c": 15.129}, "sites": [["Ti", "1a", 0, 0, 0], ["Ti", "2g", 0, 0, 0.1958], ["Ti", "2g", 0, 0, 0.3845], ["Mn", "2h", 0.5, 0.5, 0.0976], ["Mn", "2h", 0.5, 0.5, 0.2973], ["Pd", "1d", 0.5, 0.5, 0.5]]}}, "values": {"formation_energy_eV_per_atom": -0.242, "energy_above_hull_meV_per_atom": 0, "cohesive_energy_eV_per_atom": 4.29, "band_gap_eV": 0.0, "states_at_fermi_level_per_eV_per_atom": 0.48, "unenhanced_sommerfeld_coefficient_mJ_per_K2_per_mol_of_atoms": 1.12, "density_g_per_cm3": 6.77, "volume_Å3_per_atom": 13.87, "magnetic_order": "antiferromagnetic", "kind_of_order_is_decided_in_this_method": false, "net_moment_μB_per_formula_unit": 0.0, "dimensions_of_bonding": 3, "is_polar": false, "nearest_neighbours_Å": {"Ti–Mn": 2.52, "Ti–Pd": 2.74}, "neighbours": {"Ti1": "8 Mn at 2.61 Å and 6 Ti (4 at 3.02 and 2 at 3.07 Å)", "Ti2": "8 Mn (4 at 2.61 and 4 at 2.65 Å) and 6 Ti (1 at 2.84, 4 at 3.02 and 1 at 3.07 Å)", "Ti3": "4 Mn at 2.52 Å, 4 Pd at 2.74 Å and 6 Ti (1 at 2.84, 4 at 3.02 and 1 at 3.43 Å)", "Mn1": "8 Ti (4 at 2.61 and 4 at 2.65 Å) and 6 Mn (1 at 3.00, 4 at 3.02 and 1 at 3.07 Å)", "Mn2": "8 Ti (4 at 2.52 and 4 at 2.61 Å), 5 Mn (4 at 3.02 and 1 at 3.07 Å) and 1 Pd at 3.06 Å", "Pd": "8 Ti at 2.74 Å, 4 Pd at 3.02 Å and 2 Mn at 3.06 Å"}, "lowest_mixture_of_other_formulas": [{"formula": "Ti3Mn2Pd", "space_group": "P4/mmm", "share_of_atoms": 0.6, "formation_energy_eV_per_atom": -0.32, "structure_is_from": "OQMD"}, {"formula": "TiMn", "space_group": "Pm-3m", "share_of_atoms": 0.4, "formation_energy_eV_per_atom": -0.124, "structure_is_by_analogy": true}], "energy_above_that_mixture_meV_per_atom": 0}, "notes_on_the_results": {"notes": ["The formation energy is relative to ω-Ti (lower in r²SCAN than its usual form), antiferromagnetic δ-Mn (lower in r²SCAN than its usual form) and fcc Pd (ferromagnetic in r²SCAN, unlike the real metal; the moments lower it by about 10 meV per atom).", "The relaxed crystal is itself among the listed phases, one from OQMD.", "The magnetic order is undecided, since the lowest states are too close to rank with confidence."]}, "run_times": {"relaxation_and_ground_state": ["The learned potential PET-OMat, first guess at the structure, which DFT may not use (10 atoms): 10 s on 4 vCPUs (AMD EPYC).", "r²SCAN single point, 12 runs (10 atoms, spin-polarised): from 25 s (64 k-points) to 2.9 min (324 k-points, light settings) on 4 vCPUs (AMD EPYC), summing to 19 min.", "r²SCAN single point, 17 runs (20 atoms, spin-polarised, light settings): from 27 s (162 k-points) to 2.3 min (200 k-points) on 16 vCPUs (AMD EPYC), summing to 19 min.", "r²SCAN relaxation, 2 runs (10 atoms, spin-polarised): 23 s (324 k-points, 8 steps) and 62 s (288 k-points, 16 steps) on 16 vCPUs (AMD EPYC).", "r²SCAN relaxation (10 atoms, 288 k-points, 6 steps): 29 s on 4 vCPUs (AMD EPYC).", "r²SCAN single point, 9 runs (10 atoms, light settings): from 12 s (324 k-points) to 37 s (324 k-points, spin-polarised) on 4 vCPUs (AMD EPYC), summing to 3.7 min.", "r²SCAN single point, 8 runs (spin-polarised): from 15 s (10 atoms, 676 k-points) to 67 s (20 atoms, 200 k-points, light settings) on 16 vCPUs (AMD EPYC), summing to 5.9 min.", "r²SCAN relaxation (20 atoms, 140 k-points, spin-polarised, 8 steps): 6.2 min on 16 vCPUs (AMD EPYC).", "r²SCAN single point with band energies (20 atoms, 338 k-points, bands at 126 k-points, spin-polarised): 84 s on 16 vCPUs (AMD EPYC).", "Together these used 10 vCPU-hours."]}}